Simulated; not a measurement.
{"formula": "V6CoSi", "space_group": "Pm-3", "property": "magnetic ground state among collinear orders", "method": {"name": "r²SCAN", "program": "dft", "known_error": "On metals of V to Ni other than oxides and halides in our tests, it told rightly whether a magnet has a net moment or is an antiferromagnet in 82 of 96, made strong magnets' net moments 14% too large on average, and gave moments to 13 of 22 that have no magnetic order. Its competing phases and elements may have used any of our builds. Put on one zero, their energies agreed within 0.13 meV per atom in nine of ten, but about one magnetic run in fifty ended in another state."}, "notes": ["The moments are spins alone, and a site's is that within a sphere whose radius is about 0.4 of its atom's shortest bond.", "r²SCAN puts the magnetic metals Cr, Fe and Co too low in energy beside many of their compounds, so one that has been made can seem unstable, most of all where that element is among its competing phases.", "Plain r²SCAN's moments in the antiferromagnetic metals that we tested were about right where the measured ones are large, but 1 to 2 μB too high where those are about 2 μB or less. Plain r²SCAN also gives moments, small or large, to many metals that have no magnetic order."], "caution": "Some of these results are doubtful; see the notes after them.", "structure": {"cell": {"a": 4.649}, "sites": [["V", "6f", 0.2468, 0, 0.5], ["Co", "1a", 0, 0, 0], ["Si", "1b", 0.5, 0.5, 0.5]], "relaxed_in": "r²SCAN", "starting_structure": "a calculated one from the Open Quantum Materials Database"}, "values": {"magnetic_order": "antiferromagnetic", "kind_of_order_is_decided_in_this_method": true, "net_moment_μB_per_formula_unit": 0.0, "site_moments_μB": {"V": [0.11, -0.11, 0.0], "Co": [0.78, -0.78]}, "list_of_orders": [{"order": "the ground state's order (spins opposed in 1/3 of the Co–Co pairs at 4.65 Å)", "energy_meV_per_magnetic_atom": -5.4}, {"order": "no moments", "energy_meV_per_magnetic_atom": 0}]}, "ground_state": {"method": "r²SCAN", "program": "dft", "energy_above_hull_meV_per_atom": 30}, "notes_on_the_results": {"notes": ["By their coarse meshes of k-points, the list's energies can be several meV off.", "Spins are opposed in 1/3 of the Co–Co pairs at 4.65 Å and in 2/3 at 6.57 Å. The spins form alternating (100) layers, 4.6 Å apart. DFT often gives a metal weak moments that the real one lacks, so this one's may not be real.", "This is the lowest state found from eight collinear starts. The list's distances and energies, per Co, are from rougher runs with fewer k-points, on the structure relaxed from parallel spins. With the two compared states relaxed and with the full k-points, this state lies 6.6 meV per Co below the state without moments."]}}